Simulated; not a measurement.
{"formula": "Ni9Zn2Sn", "space_group": "P4/mmm", "property": "relaxed structure and formation energy", "method": {"name": "r²SCAN", "program": "dft", "known_error": "On magnetic metals in our tests, it missed measured formation enthalpies by 0.08 eV per atom and volumes by 2% on average. Its competing phases and elements may have used any of our builds. Put on one zero, their energies agreed within 0.13 meV per atom in nine of ten, but about one magnetic run in fifty ended in another state."}, "notes": ["A learned potential took the relaxation's first steps, and DFT finished it. No distortion of lower symmetry was looked for, except any that an order of spins or orbitals brings, so the crystal may be unstable against one.", "The values with spin–orbit coupling rest on a further run, with no atom moved and the spins started along c. All the others leave it out.", "The hull is built from a list of measured and predicted phases of these elements, in the same method. Most of those were relaxed by a learned potential and then loosely by DFT, which in a few left the potential's cell as it was.", "In our tests the cohesive energies of 22 transition metals missed by 0.4 eV per atom on average, and a compound carries its elements' errors in proportion.", "The states at the Fermi level are averaged over about 0.1 eV.", "A label such as Ni1 counts that element's sites, in the structure's order.", "The formation energy is relative to ferromagnetic fcc Ni, hcp Zn and grey Sn.", "Our list of phases has no other structure of this formula, so none was compared.", "r²SCAN puts grey tin, the reference for Sn, about 0.1 eV per atom too far below white tin, the metal (against the real difference in Mehl et al., arXiv:2010.07168). So a metal's formation energy can be about 0.1 eV too high for each Sn atom, as our fit to measured intermetallics also finds, with a wide scatter. That changes its energy above the hull only where elemental Sn is a competing phase.", "r²SCAN can give a metal moments that are too large, or that the real one lacks, and can choose the wrong order."], "caution": "Some of these results are doubtful; see the notes after them.", "structure": {"cell": {"a": 3.615, "c": 10.605}, "sites": [["Ni", "1a", 0, 0, 0], ["Ni", "2e", 0, 0.5, 0.5], ["Ni", "2g", 0, 0, 0.338], ["Ni", "4i", 0, 0.5, 0.1781], ["Zn", "2h", 0.5, 0.5, 0.3398], ["Sn", "1c", 0.5, 0.5, 0]], "relaxed_in": "r²SCAN", "before_relaxation": {"source": "a calculated one from the Alexandria database", "space_group": "P4/mmm", "cell": {"a": 3.655, "c": 10.765}, "sites": [["Ni", "1a", 0, 0, 0], ["Ni", "2e", 0, 0.5, 0.5], ["Ni", "2g", 0, 0, 0.3382], ["Ni", "4i", 0, 0.5, 0.1772], ["Zn", "2h", 0.5, 0.5, 0.3392], ["Sn", "1c", 0.5, 0.5, 0]]}}, "values": {"formation_energy_eV_per_atom": -0.104, "energy_above_hull_meV_per_atom": 26, "cohesive_energy_eV_per_atom": 4.11, "band_gap_eV": 0.0, "states_at_fermi_level_per_eV_per_atom": 0.67, "unenhanced_sommerfeld_coefficient_mJ_per_K2_per_mol_of_atoms": 1.57, "density_g_per_cm3": 9.32, "volume_Å3_per_atom": 11.55, "magnetic_order": "ferromagnetic", "kind_of_order_is_decided_in_this_method": false, "net_moment_μB_per_formula_unit": 3.36, "formation_energy_with_spin_orbit_eV_per_atom": -0.103, "band_gap_with_spin_orbit_eV": 0.0, "states_at_fermi_level_with_spin_orbit_per_eV_per_atom": 0.67, "dimensions_of_bonding": 3, "is_polar": false, "nearest_neighbours_Å": {"Ni–Ni": 2.48, "Ni–Zn": 2.48, "Ni–Sn": 2.56}, "neighbours": {"Ni1": "4 Sn at 2.56 Å and 8 Ni at 2.61 Å [cuboctahedron]", "Ni2": "4 Zn at 2.48 Å and 8 Ni (4 at 2.49 and 4 at 2.56 Å) [cuboctahedron]", "Ni3": "8 Ni (4 at 2.48 and 4 at 2.49 Å) and 4 Zn at 2.56 Å [cuboctahedron]", "Ni4": "8 Ni (2 at 2.48, 4 at 2.56 and 2 at 2.61 Å), 2 Zn at 2.49 Å and 2 Sn at 2.61 Å [cuboctahedron]", "Zn": "12 Ni (4 at 2.48, 4 at 2.49 and 4 at 2.56 Å) [cuboctahedron]", "Sn": "12 Ni (4 at 2.56 and 8 at 2.61 Å) [cuboctahedron]"}, "shortest_distances_of_other_pairs_Å": {"Zn–Zn": 3.4, "Zn–Sn": 3.6, "Sn–Sn": 3.61}, "lowest_mixture_of_other_formulas": [{"formula": "Ni", "share_of_atoms": 0.458}, {"formula": "NiZn", "space_group": "P4/mmm", "share_of_atoms": 0.333, "formation_energy_eV_per_atom": -0.254, "structure_is_from": "the Materials Project"}, {"formula": "Ni3Sn2", "space_group": "Pnma", "share_of_atoms": 0.208, "formation_energy_eV_per_atom": -0.215, "structure_is_from": "the Materials Project"}], "energy_above_that_mixture_meV_per_atom": 26}, "notes_on_the_results": {"notes": ["The relaxed crystal is itself among the listed phases, one from Alexandria.", "The magnetic order is undecided, since the lowest states are too close to rank with confidence."]}, "run_times": {"relaxation_and_ground_state": ["The learned potential PET-OMat, first guess at the structure, which DFT may not use (12 atoms): 9 s on 4 vCPUs (AMD EPYC).", "r²SCAN single point, 15 runs (12 atoms): from 12 s (324 k-points, light settings) to 50 s (324 k-points, spin-polarised, light settings) on 4 vCPUs (AMD EPYC), summing to 8.1 min.", "r²SCAN single point, 38 runs (spin-polarised): from 12 s (12 atoms, 324 k-points, light settings) to 71 s (24 atoms, 192 k-points, light settings) on 16 vCPUs, summing to 15 min.", "r²SCAN relaxation, 3 runs (spin-polarised): from 18 s (12 atoms, 256 k-points, 5 steps) to 81 s (24 atoms, 392 k-points, 5 steps) on 16 vCPUs (AMD EPYC), summing to 2.0 min.", "r²SCAN single point (12 atoms, 324 k-points, spin-polarised, light settings): 3.0 min on 4 vCPUs (AMD EPYC).", "r²SCAN single point, 11 runs (spin-polarised, light settings): from 43 s (12 atoms, 324 k-points) to 14 min (24 atoms, 200 k-points) on 16 vCPUs (AMD EPYC), summing to 60 min.", "r²SCAN single point, with its SCF unconverged (24 atoms, 192 k-points, spin-polarised, light settings): 3.5 min on 16 vCPUs (AMD EPYC).", "r²SCAN single point with band energies (12 atoms, 784 k-points, bands at 164 k-points, spin-polarised): 30 s on 16 vCPUs (AMD EPYC).", "r²SCAN single point with density of states (12 atoms, 128 k-points, 1,024-point k-mesh for the density of states, spin-polarised): 17 s on 16 vCPUs (AMD EPYC).", "r²SCAN+SOC single point with density of states (12 atoms, 128 k-points, 1,024-point k-mesh for the density of states): 41 s on 16 vCPUs (AMD EPYC).", "Together these used 22 vCPU-hours."]}}